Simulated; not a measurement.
{"formula": "CuPtSnS4", "space_group": "Imma", "property": "band gap", "method": {"name": "HSE06, without phonons or spin–orbit coupling, but for the values that name the coupling", "program": "dft", "known_error": "In our tests HSE06 closed several narrow gaps, of up to 0.3 eV, and an optical one of 0.75 eV. A zero can also be false where the real crystal has a lower symmetry."}, "notes": ["The calculation keeps the crystal's symmetry, so it could miss a gap that needs orbitals or charges to order, or atoms to pair."], "structure": {"cell": {"a": 7.292, "b": 7.324, "c": 10.054}, "sites": [["Cu", "4e", 0, 0.25, 0.6174], ["Pt", "4a", 0, 0, 0], ["Sn", "4c", 0.25, 0.25, 0.25], ["S", "8h", 0, 0.0012, 0.2397], ["S", "8i", 0.2288, 0.25, 0.9983]], "relaxed_in": "r²SCAN", "starting_structure": "a calculated one from the Alexandria database"}, "values": {"band_gap_eV": 0.0, "band_gap_with_spin_orbit_eV": 0.0}, "ground_state": {"method": "r²SCAN", "program": "dft", "energy_above_hull_meV_per_atom": 64, "band_gap_eV": 0.0, "band_gap_with_spin_orbit_eV": 0.0, "magnetic_order": "none"}, "notes_on_the_results": {"notes": ["When HSE06 is made self-consistent with spin–orbit coupling, there is still no gap."]}, "run_times": {"this_property": ["HSE06 single point with band energies (14 atoms, 4×4×4 k-mesh, bands at 4 k-points): 36 s on 16 vCPUs (AMD EPYC).", "HSE06 single point (14 atoms, 4×4×4 k-mesh): 36 s on 16 vCPUs (AMD EPYC).", "r²SCAN+SOC single point with band energies (14 atoms, 5×5×5 k-mesh, with a search for the band edges over many further k-points): 27 s on 16 vCPUs (AMD EPYC).", "HSE06+SOC single point with band energies (14 atoms, 4×4×4 k-mesh, bands at 2 k-points): 4.0 min on 32 vCPUs (AMD EPYC).", "Together these used 2.6 vCPU-hours."]}}